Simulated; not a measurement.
{"formula": "GaAl2P3", "space_group": "Cc", "property": "point defect", "of": {"defect": "O on P's site", "site": ["P", "4a", 0.3752, 0.2503, 0.6251]}, "method": {"name": "HSE06 supercell at one k-point, with the atoms held where r²SCAN left them after a search in PBEsol, and corrected for its size", "program": "VASP 6.6.1, with our DFT code for the band gap and the permittivities, and pydefect 0.10.1 for the correction", "known_error": "Twenty donors' levels were 0.13 eV from measured ones on average, but the eight deeper than 0.1 eV were 0.3 off and the worst 1.2."}, "notes": ["Charges from +1 to −1 were calculated, in a supercell of 48 atoms whose images lie 10.2 Å apart. There, at one mean-value k-point, away from Γ, VASP relaxed 13 defect structures with PBEsol, and then, with r²SCAN, the best at each charge that the defect held. A relaxation stops, often at its first step in the second functional, once it is predicted to gain under 4 meV more in the first or 8 meV in the second, and that gain is counted. One that runs out of steps may have up to 50 meV left. The size correction (after Kumagai and Oba) uses a static permittivity of 10.1. Of three sites it is on the one that is lowest at a charge of +1, by 0.05 and 0.37 eV in PBEsol. Its other charges were started only there, and on another site its levels may differ.", "Only the nearest neighbours are listed, so longer bonds may be left out.", "The remaining notes are on the crystal's structure and ground state.", "The gap in r²SCAN is typically 20 to 30% too narrow, by our tests."], "caution": "Some of these results are doubtful; see the notes after them.", "structure": {"cell": {"a": 6.702, "b": 11.606, "c": 6.701, "beta": 109.48}, "sites": [["Ga", "4a", 0, 0.083, 0], ["Al", "4a", 0.0002, 0.2499, 0.5001], ["Al", "4a", 0.4996, 0.0834, 0.5], ["P", "4a", 0.3749, 0.4168, 0.1252], ["P", "4a", 0.3752, 0.2503, 0.6251], ["P", "4a", 0.3749, 0.0834, 0.125]], "relaxed_in": "r²SCAN", "starting_structure": "a calculated one from the Alexandria database"}, "values": {"host_band_gap_eV": 2.29, "stable_charges": [1, 0, -1], "transition_levels": [{"charges": "+1/0", "above_valence_band_eV": 1.68, "below_conduction_band_eV": 0.61}, {"charges": "0/-1", "above_valence_band_eV": 1.75, "below_conduction_band_eV": 0.54}]}, "ground_state": {"method": "r²SCAN", "program": "our DFT code", "energy_above_hull_meV_per_atom": 3, "magnetic_order": "none"}, "notes_on_the_results": {"notes": ["VASP then ran HSE06 on four of the defect's structures and on the perfect cell, with the atoms held. Those are the states that were stable in r²SCAN or might become so, and the hybrid hasn't tested any other charge. The valence-band top is the perfect cell's highest level, moved by r²SCAN's step from its k-point to the true top, and the gap of 2.3 eV is HSE06's by our DFT code.", "As the Fermi level rises through the gap, the defect's charge goes from +1 to 0, then −1. (+1/0) lies 1.68 eV above the valence-band top and 0.61 eV below the conduction-band bottom. (0/−1) lies 1.75 eV above the valence-band top and 0.54 eV below the conduction-band bottom.", "Counting from the valence-band top, the study from r²SCAN's energies, in the same gap, has (+1/0) at 1.46 eV; (0/−1) unsettled at 1.95 eV. That study's energy at a charge of 0 isn't plain r²SCAN's, whose self-interaction tends to spread a carrier. The trapped electron's energy is taken from its orbital, as calculated in the same structure without that carrier. Not all of that study's levels are settled.", "At a charge of +1, it has 3 Al at 1.93 Å, where P had 1 Ga at 2.37 Å and 3 Al at 2.37 Å (of which 1 Ga is now 3.38 Å away), and lies 0.5 Å off the site. At a charge of 0, with one unpaired electron and 53% of the atoms' spin on one Ga, it has 3 Al at 1.90 to 1.92 Å, where P had 1 Ga at 2.37 Å and 3 Al at 2.37 Å (of which 1 Ga is now 3.08 Å away), and lies 0.6 Å off the site. At a charge of −1, it has 3 Al at 1.84 to 1.96 Å, where P had 1 Ga at 2.37 Å and 3 Al at 2.37 Å (of which 1 Ga is now 2.97 Å away), and lies 0.8 Å off the site, and one Al atom has moved 0.7 Å towards the defect's site.", "With self-interaction taken out, the study in r²SCAN traps an electron 0.83 eV from the conduction-band bottom, at a charge of 0. Methods can differ by half an eV or more on such a carrier, even on one structure.", "The charge 0 is stable by only 0.04 eV, which is within this method's error, so it may not be stable at all."]}, "run_times": {"this_property": ["Our DFT code, r²SCAN single point (12 atoms, 36 k-points): 8 s on 4 vCPUs (AMD EPYC).", "Our DFT code, HSE06 single point with band energies (12 atoms, 36 k-points, bands at 2 k-points): 63 s on 16 vCPUs (AMD EPYC).", "Our DFT code, r²SCAN single point with band energies (12 atoms, 84 k-points, bands at 4 k-points): 11 s on 4 vCPUs (AMD EPYC).", "Our DFT code, r²SCAN DFPT Γ-point phonons, permittivity and Born charges with their ground state (12 atoms, 4×4×4 k-mesh, 6×6×6 k-mesh for the density and further k-points of its own for the field's response): 83 s on 16 vCPUs (AMD EPYC).", "pydefect, finite-size charge corrections, 17 runs: 2 to 3 s each on 4 vCPUs, summing to 36 s.", "Its runs, timed or not, include those on the perfect crystal, and the semilocal search for the defect's structures."]}}